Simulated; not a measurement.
{"formula": "HfSiSe", "space_group": "P4/nmm", "property": "orbital make-up of the electronic states", "method": {"name": "r²SCAN, with Löwdin's projections of the states", "program": "our DFT code", "known_error": "In our tests on 61 crystals, our DFT code and VASP agreed within 0.05 eV on a centre and 1 point on a share nine times in ten, but another choice of orbitals often changes a share by 10 to 60% of itself, and typically moves a centre by 0.1 eV, or by 0.3 for an early metal's d and 0.7 for a metal's p."}, "notes": ["Our DFT code projects the states on free atoms' orbitals, made orthogonal by Löwdin's method, and our own script averages over energy, so counts and shares are approximate.", "A shell's centre is the mean energy of the middle 80% of its filled states, over all its element's atoms, and its marks are the means around their 10% and 90% points. Its count includes its share of the bonds, so a formally empty shell has one too.", "Energies are from the Fermi level, and states are counted down to −17 eV. A shell may have gaps between its marks, so its centre is a mean and needn't be a level. Weight in a distant band can pull a mark far out, and the centre too.", "Densities of states are of both spins, and are converged to about 5%, except beside narrow peaks and in dips. Those at the Fermi level are averaged over about 0.1 eV, so beside a steep edge they take in its tail.", "The rest of the states lies in shells that aren't named, such as most elements' outer s, or in no orbital, as between the atoms. Most metals' empty p shells aren't projected on, so their neighbours' counts and shares take in part of that weight.", "These states are calculated without spin–orbit coupling, which would split Hf 5d and Se 4p."], "caution": "The crystal's structure or ground state is in some doubt; see the notes after the results.", "values": {"filled_shells": {"Hf 5d": {"electrons_per_atom": 3.0, "centre_eV": null, "lower_mark_eV": null, "upper_mark_eV": -1.1}, "Si 3p": {"electrons_per_atom": 2.9, "centre_eV": null, "lower_mark_eV": null, "upper_mark_eV": -1.5}, "Se 4p": {"electrons_per_atom": 4.5, "centre_eV": -3.87, "lower_mark_eV": -5.9, "upper_mark_eV": -2.0}}, "states_at_the_fermi_level_per_eV_per_atom": 0.17, "mean_states_per_eV_per_atom_in_ranges_from_the_fermi_level": {"−1.5 to 0 eV": 0.19, "−0.3 to 0 eV": 0.12, "0 to 0.3 eV": 0.17, "0 to 1.5 eV": 0.33}, "shares_at_the_fermi_level_percent": {"Hf 5d": 56, "Si 3p": 22, "Se 4p": 14, "the rest": 8}, "states_at_the_fermi_level_per_eV_per_atom_of_its_element": {"Hf 5d": 0.28, "Si 3p": 0.11, "Se 4p": 0.069}}, "structure": {"origin_choice": 2, "cell": {"a": 3.529, "c": 9.289}, "sites": [["Hf", "2c", 0.25, 0.25, 0.2292], ["Si", "2a", 0.75, 0.25, 0], ["Se", "2c", 0.25, 0.25, 0.6478]], "relaxed_in": "r²SCAN", "starting_structure": "a measured one from the Crystallography Open Database"}, "ground_state": {"method": "r²SCAN", "program": "our DFT code", "energy_above_hull_meV_per_atom": 0, "magnetic_order": "none"}, "notes_on_the_results": {"notes": ["Part of Hf 5d lies far down, among the s bands, which pull its lower mark down to −9.4 eV, and can pull its centre too, which comes out at −3.54 eV, so neither is given as a value.", "Part of Si 3p lies far down, among the s bands, which pull its lower mark down to −9.3 eV, and can pull its centre too, which comes out at −4.14 eV, so neither is given as a value.", "Within 1.5 eV of the Fermi level the density of states, per eV and atom and averaged over about 0.1 eV, is highest (0.66) at the lower end of that range. Within 1.5 eV of the Fermi level it is lowest (0.11) at −0.10 eV.", "The remaining notes are on the crystal's structure and ground state.", "Its volume ends 5% larger and its cell's c ends 12% longer than in the measured structure from which it began, which is beyond the usual error."]}, "run_times": {"this_property": ["Our DFT code, r²SCAN single point with density of states (6 atoms, 400 k-points, 2,527-point k-mesh for the density of states): 15 s on 4 vCPUs (AMD EPYC)."]}}